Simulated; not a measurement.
{"property": "migration barrier, by several methods", "host": "AlN", "host_structure": "wurtzite", "defect": "interstitial K", "charge": 1, "unpaired_electrons": 0, "definition": "The highest point of the lowest path that was found on which the guest can travel without end in at least one direction, counted from the defect's lowest form (a form is a relaxed local minimum), at a fixed charge and spin. As for diffusion in equilibrium, the path needn't pass through that form, though a guest that starts there has to get out of it first. The guest may take a host atom's site while that atom stays beside it (within 3.3 Å for the lowest form, unless the path has a lower one, and about 4.7 Å on the way, or 0.3 Å more in the larger cell). It leaves out the energy to form the defect, and any trapping at others. That path is r²SCAN's, for travel within the (0 0 1) plane. Only this charge was tried. It needn't be the stable one at a given Fermi level.", "in_every_method": "The structures are r²SCAN's, in fixed supercells on the host's r²SCAN lattice, and the other methods' values are at those. A method shares the doubts of those that it builds on. There is no zero-point, thermal or spin–orbit term, and the two functionals have no added dispersion term. The values are for supercells with no spin polarisation, and a state with opposite moments on two parts of the defect can be lower. A charged cell has a uniform background, and no correction, which would nearly cancel in a barrier.", "check_against_measurements": "Only the two functionals were set against measurements of anything like this defect. The search can miss a lower form or path, which no later method would mend, and a measured barrier can include trapping or be along a harder direction.", "methods": [{"method": "r²SCAN", "program": "dft", "how": "Plane-wave PAW DFT, on the host's r²SCAN lattice, with the supercell fixed and all atoms free. Forms were relaxed from many starts and joined by climbing-image elastic bands, in r²SCAN at 420 eV, in 96 sites with one mean-value k-point. The search then went on from its low forms and hops in 300 sites with the Γ point. In all it took 88 relaxations and 72 bands in r²SCAN. r²SCAN's barrier is from single points on the deciding structures, at 520 eV with one mean-value k-point. Those runs were made earlier, and aren't among the times below.", "known_error": "It missed 10 loosely measured barriers of interstitials, most in nitrides, by 0.43 eV on average (at worst 1.15 too low).", "doubts": ["Some of these results are doubtful; see the notes after them."], "barrier_eV": 0.97, "notes_on_the_results": {"doubts": ["r²SCAN's barrier changed by +0.34 eV from the smaller supercell to the larger, so it may not be converged in the cell's size."]}}, {"method": "HSE06", "program": "dft", "how": "r²SCAN's value, plus the change from r²SCAN to HSE06 in self-consistent single points, in 96 sites at 520 eV with one mean-value k-point.", "known_error": "With its own structures it did about as well as r²SCAN on those.", "doubts": ["Some of these results are doubtful; see the notes after them."], "barrier_eV": 0.94, "notes_on_the_results": {"doubts": ["r²SCAN's value in the smaller cell, where this and the later corrections are taken, differs from the larger cell's by 0.35 eV."]}}, {"method": "RPA+ on r²SCAN's orbitals", "program": "dft", "how": "r²SCAN's value, plus the change from r²SCAN to exact exchange with random-phase correlation and a local short-range correction, evaluated once on r²SCAN's orbitals. That is for the whole cell of 96 sites at 500 eV, without the cores' correlation, at the one k-point (½, ½, 0).", "known_error": "It wasn't checked on this sort of defect, and was no nearer than r²SCAN to other guests' measured barriers. Another k-point moved its change by up to 0.24 eV in a test with a small gap, and by 0.03 or less in four others.", "barrier_eV": 1.03, "each_run_with_its_scf": ["8.8 minutes on 32 vCPUs, with 17 GiB", "7.6 minutes on 32 vCPUs, with 18 GiB"]}, {"method": "RPA+ on HSE06's orbitals", "program": "dft", "how": "HSE06's value, plus the change from HSE06 to exact exchange with random-phase correlation and a local short-range correction, evaluated once on HSE06's orbitals. That is for the whole cell of 96 sites at 500 eV, without the cores' correlation, at the one k-point (½, ½, 0).", "known_error": "It wasn't checked on this sort of defect, and was no nearer than r²SCAN to other guests' measured barriers. Other k-points moved its change by up to 0.05 eV in five hops in Si and Ge.", "barrier_eV": 1.03, "each_run_with_its_scf": ["9.1 minutes on 32 vCPUs, with 24 GiB", "10.0 minutes on 32 vCPUs, with 24 GiB"]}, {"method": "CCSD(T) embedded in RPA+", "program": "dft", "how": "The value in RPA+ on HSE06's orbitals, plus the change when coupled cluster with singles, doubles and perturbative triples replaces it for 56 electrons on and around 1 K, 6 N and 6 Al, in the same cell and at the same k-point. It keeps about 8 to 11 virtual natural orbitals for each occupied one, with an MP2 correction for more. The rest of the crystal stays in RPA+.", "known_error": "It wasn't checked on this sort of defect, and was no nearer than r²SCAN to other guests' measured barriers. A larger region or more virtual orbitals moved it by up to 0.03 eV in five simple closed-shell hops.", "barrier_eV": 1.01, "each_run_with_its_scf_and_rpa": ["29.2 minutes on 32 vCPUs, with 40 GiB", "27.3 minutes on 32 vCPUs, with 40 GiB"]}], "warnings_in_those_runs": {"correlation_precision": "With these settings, the correlated method runs partly below double precision."}, "structures": {"about": "r²SCAN's places in the smaller cell, in Å, of the atoms near the change, at the minimum and then at the saddle, where like atoms are paired by nearness. The saddle needn't lie beside the minimum, so the arrows needn't show a single hop, and an atom's periodic image may be nearer to the guest than the place that is shown. A star marks CCSD(T)'s region.", "unit_cell_ang": [[3.107, 0.0, 0.0], [-1.553, 2.69, 0.0], [0.0, 0.0, 4.978]], "supercell_ang": [[0.0, 0.0, 9.957], [0.0, 10.762, 0.0], [-9.32, 5.381, 0.0]], "atoms": ["K* 0.00 0.00 0.00 → 0.20 1.11 0.03", "N* 0.00 0.00 2.12 → 0.02 -0.02 1.97", "Al* 0.00 0.00 -2.15 → 0.00 -0.07 -2.02", "N* 1.59 0.91 -1.71 → 1.64 0.85 -1.82", "N* 1.55 2.61 1.03 → 1.57 2.63 1.32", "N* -1.59 0.91 -1.71 → -1.58 0.91 -1.66", "Al* 1.64 0.94 1.94 → 1.68 0.91 2.02", "N* 0.00 -1.84 -1.71 → 0.01 -1.84 -1.60", "N* -1.54 2.61 1.03 → -1.56 2.64 1.04", "Al* -1.56 2.65 -0.92 → -1.63 2.71 -0.95", "Al* -1.63 0.94 1.94 → -1.64 0.90 1.89", "Al* 1.56 2.65 -0.92 → 1.62 2.70 -1.59", "Al* 0.00 -1.89 1.94 → 0.00 -1.85 1.79", "N 0.00 3.57 -1.44 → -0.02 3.57 -1.51", "Al 0.00 3.56 1.60 → 0.02 3.58 1.68", "N -3.03 0.03 1.03 → -3.06 0.01 1.03", "N 3.04 0.03 1.03 → 3.05 0.02 1.04", "N -1.49 -2.65 1.03 → -1.52 -2.68 1.04", "N 1.49 -2.65 1.03 → 1.52 -2.69 1.03", "Al -3.08 0.02 -0.92 → -3.07 0.01 -0.89", "Al 3.08 0.02 -0.92 → 3.08 0.01 -0.91", "Al -1.52 -2.68 -0.92 → -1.52 -2.68 -0.87", "Al 1.52 -2.68 -0.92 → 1.53 -2.69 -0.88"]}, "run_times": ["r²SCAN single point, in the DFT code, 2 runs (97 atoms): 9 to 10 s each on 16 vCPUs (AMD EPYC, Intel Xeon).", "HSE06 single point, in the DFT code, 2 runs (97 atoms): 22 to 36 s each on 16 vCPUs (AMD EPYC, Intel Xeon).", "RPA+ single point on r²SCAN's orbitals, in the DFT code, 2 runs (97 atoms): 458 to 528 s each on 32 vCPUs (AMD EPYC).", "RPA+ single point on HSE06's orbitals, in the DFT code, 2 runs (97 atoms): 549 to 602 s each on 32 vCPUs (AMD EPYC).", "CCSD(T) within RPA+ single point on HSE06's orbitals, in the DFT code, 2 runs (97 atoms): 1,640 to 1,752 s each on 32 vCPUs (AMD EPYC)."]}